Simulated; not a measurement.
{"formula": "C11H11NO3S2", "space_group": "P-1", "property": "relaxed structure and formation energy", "method": {"name": "r²SCAN+rVV10", "program": "dft", "known_error": "On molecular and organic crystals with hydrogen in our tests, none with a Hubbard U, it put 14 formation energies 0.1 eV per atom below their measured enthalpies, and made volumes 5% too small, on average. Its competing phases and elements may have used any of our builds. Put on one zero, their energies agreed within 0.13 meV per atom in nine of ten, but about one magnetic run in fifty ended in another state."}, "notes": ["The hull is built from a list of measured and predicted phases of these elements, in the same method. Most of those were relaxed by a learned potential and then loosely by DFT, which in a few left the potential's cell as it was.", "The formation energy leaves out zero-point energy, which matters with so much hydrogen.", "The cohesive energy is relative to free atoms, and not to free molecules.", "An organic compound can lie far above the hull and still keep, since its bonds change only over high barriers.", "The groups are judged by their atoms' distances, and leave out bonds to metals.", "A label such as C1 counts that element's sites, in the structure's order.", "The formation energy is relative to graphite, H₂ molecules, O₂ molecules, N₂ molecules and orthorhombic S₈.", "Our list of phases has no other structure of this formula, so none was compared."], "caution": "Some of these results are doubtful; see the notes after them.", "structure": {"cell": {"a": 7.567, "b": 8.481, "c": 9.393, "alpha": 74.31, "beta": 84.95, "gamma": 77.49}, "sites": [["C", "2i", 0.0064, 0.0223, 0.2318], ["C", "2i", -0.0048, 0.5207, 0.1904], ["C", "2i", 0.022, 0.8624, 0.2039], ["C", "2i", 0.1623, 0.9102, 0.6902], ["C", "2i", 0.1462, 0.8183, 0.5905], ["C", "2i", 0.1797, 0.7804, 0.1492], ["C", "2i", 0.3333, 0.9317, 0.7169], ["C", "2i", 0.2981, 0.7481, 0.5191], ["C", "2i", 0.4679, 0.2869, 0.9597], ["C", "2i", 0.4879, 0.8556, 0.6517], ["C", "2i", 0.467, 0.765, 0.5533], ["H", "2i", 0.039, 0.4748, 0.6955], ["H", "2i", 0.0155, 0.3918, 0.1827], ["H", "2i", 0.1106, 0.3997, 0.8831], ["H", "2i", 0.0896, 0.2016, 0.7623], ["H", "2i", 0.0131, 0.8035, 0.5693], ["H", "2i", 0.3467, 1.0039, 0.7932], ["H", "2i", 0.3535, 0.2269, 1.0034], ["H", "2i", 0.2877, 0.6796, 0.4396], ["H", "2i", 0.3785, 0.1325, 0.3248], ["H", "2i", 0.4264, 0.3953, 0.8676], ["H", "2i", 0.5186, 0.3232, 1.0486], ["O", "2i", 0.1278, 0.1055, 0.1996], ["O", "2i", 0.2231, 0.3124, 0.4782], ["O", "2i", 0.3945, 0.3729, 0.6199], ["N", "2i", 0.3729, 0.3121, 0.5194], ["S", "2i", 0.2089, 0.5785, 0.1313], ["S", "2i", 0.3676, 0.873, 0.0998]], "relaxed_in": "r²SCAN+rVV10", "before_relaxation": {"source": "a measured one from the Crystallography Open Database", "space_group": "P-1", "cell": {"a": 7.917, "b": 8.739, "c": 9.574, "alpha": 70.41, "beta": 81.98, "gamma": 73.28}, "sites": [["C", "2i", 0.0078, 0.0353, 0.2239], ["C", "2i", 0.0268, 0.5451, 0.1766], ["C", "2i", 0.0404, 0.8722, 0.2043], ["C", "2i", 0.1697, 0.8969, 0.7088], ["C", "2i", 0.1787, 0.8058, 0.6121], ["C", "2i", 0.2001, 0.7871, 0.1613], ["C", "2i", 0.3238, 0.9235, 0.7403], ["C", "2i", 0.3393, 0.7442, 0.5452], ["C", "2i", 0.44, 0.2931, 0.9218], ["C", "2i", 0.4857, 0.8597, 0.6771], ["C", "2i", 0.4891, 0.772, 0.5801], ["H", "2i", 0.0201, 0.4508, 0.7241], ["H", "2i", 0.0375, 0.4332, 0.1698], ["H", "2i", 0.0533, 0.3702, 0.8978], ["H", "2i", 0.0553, 0.1782, 0.7775], ["H", "2i", 0.0743, 0.7858, 0.5917], ["H", "2i", 0.3177, 0.9861, 0.8059], ["H", "2i", 0.334, 0.2519, 0.9566], ["H", "2i", 0.346, 0.6845, 0.4771], ["H", "2i", 0.4088, 0.1243, 0.3002], ["H", "2i", 0.4143, 0.3914, 0.833], ["H", "2i", 0.4761, 0.3247, 0.9999], ["O", "2i", 0.1193, 0.1171, 0.1933], ["O", "2i", 0.2086, 0.2642, 0.4617], ["O", "2i", 0.3377, 0.3672, 0.5789], ["N", "2i", 0.3402, 0.2914, 0.4916], ["S", "2i", 0.2401, 0.5873, 0.1432], ["S", "2i", 0.3839, 0.8704, 0.1226]]}}, "values": {"formation_energy_eV_per_atom": -0.106, "energy_above_hull_meV_per_atom": 328, "cohesive_energy_eV_per_atom": 4.75, "band_gap_eV": 1.84, "gap_is_direct": true, "least_direct_gap_eV": 1.84, "density_g_per_cm3": 1.58, "volume_Å3_per_atom": 10.11, "magnetic_order": "none", "covalent_groups_of_non_metals_per_formula_unit": {"C11H11NO3S2": 1}, "dimensions_of_bonding": 0, "is_polar": false, "nearest_neighbours_Å": {"C–H": 1.08, "O–N": 1.23, "C–O": 1.25, "C–C": 1.38, "C–S": 1.73}, "neighbours": {"C1": "1 O at 1.25 Å and 2 C at 1.43 and 1.50 Å", "C2 and C9": "3 H at 1.09 Å and 1 S at 1.79 to 1.80 Å", "C3, C5, C7, C8 and C10": "1 H at 1.08 Å and 2 C at 1.38 to 1.43 Å (C–C–C 118 to 122°)", "C4": "3 C (2 at 1.40 and 1 at 1.50 Å)", "C6": "1 C at 1.38 Å and 2 S at 1.73 and 1.74 Å", "C11": "2 C at 1.39 Å and 1 N at 1.45 Å", "H1, H2, H3, H4, H5, H6, H7, H8, H9, H10 and H11": "1 C at 1.08 to 1.09 Å", "O1": "1 C at 1.25 Å", "O2 and O3": "1 N at 1.23 Å", "N": "2 O at 1.23 Å (123° apart) and 1 C at 1.45 Å", "S1 and S2": "2 C at 1.73 to 1.80 Å (103 to 104° apart)"}, "lowest_mixture_of_other_formulas": [{"formula": "C", "share_of_atoms": 0.384}, {"formula": "H2O", "space_group": "R-3", "share_of_atoms": 0.321, "formation_energy_eV_per_atom": -1.067, "structure_is_from": "the Materials Project"}, {"formula": "(NH4)2S5", "space_group": "P2_1/c", "share_of_atoms": 0.201, "formation_energy_eV_per_atom": -0.3, "structure_is_from": "the Materials Project"}, {"formula": "(NH4)2S", "space_group": "Fm-3m", "share_of_atoms": 0.049, "formation_energy_eV_per_atom": -0.377, "structure_is_from": "OQMD"}, {"formula": "CH4", "space_group": "I-43m", "share_of_atoms": 0.045, "formation_energy_eV_per_atom": -0.258, "structure_is_from": "the Materials Project"}], "energy_above_that_mixture_meV_per_atom": 328}, "measured": ["Measured at 173 K: a = 7.917 Å, b = 8.739 Å, c = 9.574 Å, α = 70.41°, β = 81.98° and γ = 73.28° (Yu et al., Acta Crystallographica E, 2013; COD 2238157). The relaxed volume is 5.1% smaller. In the measured cell, the relaxed fractional coordinates put the farthest atom 0.66 Å from its measured place."], "notes_on_the_results": {"notes": ["DFT reaches this structure both by itself and after a learned potential has taken the relaxation's first steps. No distortion of lower symmetry was looked for, except any that an order of spins or orbitals brings, so the crystal may be unstable against one.", "The crystal's relaxation moved far from the starting structure.", "Its volume ends 5% smaller than in the measured structure from which it began. The calculation leaves out thermal and zero-point expansion.", "The strongest bonds, judged by their lengths, form separate C₁₁H₁₁O₃NS₂ groups, and the shortest contact between those is H–H at 2.26 Å. Between atoms other than H it is C–O at 3.01 Å.", "No moments survive from a start with parallel spins.", "The band gap is direct, at a point near k = (0.11, 0.44, 0.42). The valence bands are as high at a point near k = (−0.02, 0.3, 0.25), to within 0.01 eV. Here k is in the reciprocal axes of the conventional cell.", "In our tests on crystals of molecules, so narrow a gap in r²SCAN+rVV10 was typically 25 to 40% narrower than HSE06's, which may itself be too narrow."]}, "run_times": {"relaxation_and_ground_state": ["The learned potential PET-MAD, first guess at the structure, which DFT may not use (56 atoms): 64 s on 4 vCPUs (AMD EPYC).", "r²SCAN+rVV10 single point, 2 runs (56 atoms, 18 k-points, spin-polarised): 12 to 15 s each on 16 vCPUs.", "r²SCAN+rVV10 relaxation, 5 runs (56 atoms): from 9 s (12 k-points, 2 steps) to 57 s (18 k-points, 22 steps) on 16 vCPUs, summing to 2.2 min.", "r²SCAN+rVV10 single point with band energies, 3 runs (56 atoms, 18 k-points): from 13 s (bands at 15 k-points) to 19 s (bands at 78 k-points) on 16 vCPUs, summing to 50 s.", "Together these used 61 vCPU-minutes."]}}